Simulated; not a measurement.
{"formula": "Cs2AgBiBr6", "space_group": "Fm-3m", "property": "the elastic constants, and the bulk, shear and Young's moduli", "method": {"name": "small strains, starting from the crystal as relaxed in LAK", "program": "VASP 6.6.1", "run_in": "LAK", "as_run": ["VASP strained the relaxed crystal, in LAK."], "in_general": "The cell is strained slightly along each independent direction, its atoms are relaxed, and the elastic constants are read from the stresses, in the ground state's own method and magnetic order. The moduli are Hill's means for a dense polycrystal at 0 K. They say how a perfect crystal gives at first, and nothing of when it yields or breaks. Our DFT code, VASP or ABINIT gives the forces and stresses, and our own scripts fit the constants to them. Outside our DFT code they also relax the atoms, and they correct VASP's stress for its cutoff."}, "notes": ["VASP strained the relaxed crystal, in LAK."], "values": {"bulk_modulus_in_GPa": 25, "shear_modulus_in_GPa": 9, "Young's_modulus_in_GPa": 24}, "structure": {"cell": {"a": 11.472}, "sites": [["Cs", "8c", 0.25, 0.25, 0.25], ["Ag", "4a", 0, 0, 0], ["Bi", "4b", 0.5, 0.5, 0.5], ["Br", "24e", 0.2489, 0, 0]], "relaxed_in": "LAK", "starting_structure": "a calculated one from the Materials Project"}, "notes_on_the_results": {"notes": ["Elastic constants in GPa (atoms relaxed under strains of about 1%): C₁₁ = 42.1, C₁₂ = 16.2, C₄₄ = 6.7.", "A polycrystal, by Hill's mean: bulk modulus 24.8 GPa, shear modulus 8.8 GPa, Young's modulus 23.5 GPa, Poisson's ratio 0.34."]}, "run_times": {"this_calculation": ["The learned potential PET-OMat, finite-difference Hessian to precondition DFT's relaxation, 3 runs (10 atoms): 9 to 12 s each on 4 vCPUs (AMD EPYC), summing to 32 s.", "VASP, LAK relaxation in a fixed cell for the elastic constants, 2 runs (10 atoms, 4×4×4 k-mesh, 3 steps): 4.6 to 5.8 min each on 16 vCPUs (AMD EPYC).", "VASP, LAK relaxation in a fixed cell for the elastic constants (10 atoms, 4×4×4 k-mesh, 1 step): 3.4 min on 4 vCPUs (AMD EPYC).", "Together these used 3.0 vCPU-hours."]}}